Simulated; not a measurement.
{"material": "amorphous Ge₄₀Zr₄₀Hf₂₀ oxide", "nominal_atomic_percent": {"Ge": 13.33, "Hf": 6.67, "O": 66.67, "Zr": 13.33}, "how_its_cells_were_made": "The learned potential PET-MAD-S 1.6 cooled 6 melts of about 98 atoms (starting temperature 3500 to 4100 K) at 77 to 91 K/ps, with its pressure corrected to DFT's, to 45% of their starting temperature, and then to 300 K in a few ps. VASP, in r²SCAN+rVV10 without spin, then relaxed each glass's atoms and volume at 0 K. Springs kept the hot anions from pairing. So fast a quench leaves more disorder than a real glass has, and the composition may really crystallise or unmix.", "cell": "Number 3 of 6. One cell's values scatter about the glass's.", "atoms_in_the_cell": {"Ge": 13, "Hf": 7, "O": 66, "Zr": 13}, "structure": {"method": "A learned potential's quench, last relaxed in r²SCAN+rVV10 by our DFT code.", "cubic_cell_side_angstrom": 10.921, "positions_angstrom": {"Ge": [[9.22, 3.87, 7.27], [7.8, 0.91, 2.82], [2.93, 6.14, 10.9], [6.77, 1.78, 10.75], [7.94, 10.31, 9.32], [3.78, 10.71, 9.5], [4.25, 10.23, 1.57], [4.04, 6.07, 4.93], [3.81, 3.17, 10.66], [6.08, 6.04, 1.74], [3.79, 2.27, 7.87], [0.54, 4.59, 9.07], [1.43, 10.02, 0.5]], "Hf": [[9.32, 3.92, 3.84], [0.49, 1.26, 2.9], [6.11, 5.16, 7.91], [10.03, 0.26, 7.44], [7.21, 10.47, 5.74], [0.25, 4.77, 1.42], [3.99, 0.84, 4.8]], "O": [[3.3, 10.0, 5.51], [4.16, 0.44, 0.17], [9.36, 3.76, 1.87], [3.91, 5.41, 3.36], [7.64, 6.42, 7.03], [7.24, 6.86, 0.6], [9.23, 10.88, 5.6], [8.18, 9.87, 7.6], [9.38, 8.56, 2.14], [2.61, 6.66, 5.71], [3.51, 4.76, 9.96], [9.99, 2.29, 7.25], [5.01, 7.51, 5.28], [7.42, 10.34, 3.72], [9.74, 7.78, 9.2], [4.23, 0.57, 8.01], [10.87, 6.69, 7.06], [6.37, 6.93, 3.16], [0.57, 10.42, 3.96], [0.34, 8.73, 0.02], [6.97, 5.18, 9.59], [10.08, 4.5, 5.84], [7.64, 4.85, 4.52], [9.48, 0.49, 2.62], [4.69, 6.38, 0.71], [0.9, 0.58, 6.53], [9.67, 4.69, 8.75], [6.79, 0.99, 1.41], [2.32, 8.65, 7.5], [5.02, 3.43, 7.56], [2.06, 10.17, 9.71], [1.77, 4.27, 4.87], [8.33, 8.31, 5.25], [4.63, 2.83, 4.21], [0.18, 8.11, 4.83], [3.12, 7.69, 10.16], [2.92, 2.26, 9.42], [1.25, 6.16, 9.47], [5.88, 9.4, 6.56], [0.88, 0.6, 1.06], [7.7, 2.36, 3.85], [2.27, 1.63, 3.98], [7.51, 8.86, 10.16], [4.75, 9.3, 9.06], [5.42, 5.14, 5.71], [9.53, 0.09, 9.43], [3.6, 3.08, 1.41], [10.52, 2.38, 4.43], [6.69, 4.43, 1.6], [2.65, 9.48, 1.63], [10.62, 5.49, 3.47], [5.11, 6.89, 8.24], [0.56, 3.82, 10.6], [1.96, 5.81, 1.37], [6.66, 0.53, 9.52], [3.0, 2.13, 6.33], [5.34, 9.04, 0.96], [1.26, 3.89, 7.66], [1.07, 3.2, 2.35], [5.97, 1.16, 5.66], [5.49, 2.85, 10.3], [9.73, 5.96, 0.46], [4.57, 0.08, 3.07], [8.21, 2.69, 10.5], [7.51, 3.66, 7.0], [10.84, 9.29, 7.41]], "Zr": [[8.15, 4.58, 0.18], [1.35, 9.61, 5.8], [6.3, 3.22, 5.2], [0.98, 2.7, 6.0], [9.22, 7.75, 7.29], [6.98, 6.76, 5.01], [0.64, 6.06, 5.26], [9.13, 7.86, 0.31], [9.65, 9.46, 3.85], [1.03, 8.13, 8.99], [4.3, 8.41, 7.08], [5.49, 7.86, 10.32], [2.93, 3.58, 3.2]]}}, "density": {"method": "The volume that VASP's r²SCAN+rVV10 gave after the learned potential's quench.", "known_error": "It was 4% from the measured density (root mean square) in 45 oxide glasses and dense films.", "g_per_cm3": 5.65}, "thermal_conductivity": {"method": "Calculated by the harmonic theory of Allen and Feldman, in r²SCAN+rVV10 without spin, by our plane-wave PAW DFT code. That relaxed the cell's atoms again at its volume, to 0.003 eV/Å, and found its force constants by perturbation theory, at 500 eV and Γ. They were interpolated to 4×4×4 wavevectors, with the long-ranged forces of the Born charges. A mode's diffusivity sums its couplings to the others by the heat flux, and we gave that sum's delta function a Gaussian's standard deviation of 1.1 meV, which is four spacings of the lower half of the modes. The modes have Bose–Einstein statistics, and the structure is frozen at every temperature. Anharmonicity, the long free paths of sound waves, any electrons' heat and a film's interfaces are left out.", "known_error": "It usually reads low, and it failed its check on films. For about 55 bulk oxide glasses at room temperature, it gave a median 0.8 of the measured value, and 0.65 to 1.1 for eight in ten. About a quarter of those were measured as diffusivities, which we multiplied by our own heat capacities. For 19 oxide and nitride films the median was 0.8 too, but that range was 0.5 to 1.6, and it predicted the changes between one laboratory's films no better than assuming none. In–Zn and In–Ga–Zn oxides read 0.45 to 0.75, and no oxide of Hf or Zr could be checked. Other temperatures are nearly unchecked, and the cold values can be much lower still, as Si₃N₄'s was at 100 K.", "at_300_k_w_per_m_k": 0.806, "along_x_y_and_z_at_300_k_w_per_m_k": [0.847, 0.775, 0.797], "by_temperature_w_per_m_k": {"100 K": 0.427, "150 K": 0.578, "200 K": 0.682, "250 K": 0.754, "300 K": 0.806, "400 K": 0.872, "500 K": 0.91, "600 K": 0.933}}, "dielectric_response": {"method": "Perturbation theory in r²SCAN+rVV10 by our DFT code, on a shifted 2×2×2 mesh, with the ions' part from the harmonic modes at Γ. One soft mode can dominate that part in a cell.", "known_error": "These weren't themselves checked against measurements. In 356 oxide cells both constants were a median 2% above those of a method in VASP, whose static constant erred by about 25% against measured oxides. That one was 1.6 to 1.8 times too high for five of nine films with much La or Zr, and only 0.4 to 0.6 of the four highest measured constants, those of Nb₂O₅, SrTa₂O₆, LaLuO₃ and a bismuth borate.", "electronic_dielectric_constant": 3.87, "static_dielectric_constant": 17.0, "mean_born_charges_e": {"Ge": 3.59, "Hf": 4.96, "O": -2.24, "Zr": 5.12}}, "run_times": ["r²SCAN+rVV10 relaxation, perturbation theory with a field and Allen–Feldman sums in our DFT code (99 atoms): 567 s on 16 vCPUs (AMD EPYC)."]}